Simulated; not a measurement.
{"formula": "BaPb2Sn3Te6", "space_group": "C2/m", "property": "orbital make-up of the electronic states", "method": {"name": "r²SCAN+rVV10, with Löwdin's projections of the states", "program": "our DFT code", "known_error": "In our tests on 61 crystals, our DFT code and VASP agreed within 0.05 eV on a centre and 1 point on a share nine times in ten, but another choice of orbitals often changes a share by 10 to 60% of itself, and typically moves a centre by 0.1 eV, or by 0.3 for an early metal's d and 0.7 for a metal's p."}, "notes": ["Our DFT code projects the states on free atoms' orbitals, made orthogonal by Löwdin's method, and our own script averages over energy, so counts and shares are approximate.", "A shell's centre is the mean energy of the middle 80% of its filled states, over all its element's atoms, and its marks are the means around their 10% and 90% points. Its count includes its share of the bonds, so a formally empty shell has one too.", "Energies are from the valence-band top, and states are counted down to −17 eV. A shell may have gaps between its marks, so its centre is a mean and needn't be a level. Weight in a distant band can pull a mark far out, and the centre too.", "The shares of the highest filled and the lowest empty state are means over any states that are degenerate with them. Those within 0.3 eV can differ, since a flatter band nearby can outweigh that state.", "The rest of the states lies in shells that aren't named, such as most elements' outer s, or in no orbital, as between the atoms. Most metals' empty p shells aren't projected on, so their neighbours' counts and shares take in part of that weight.", "The empty d shell of Ba is projected on for the shares, and not for the counts.", "The d shell of Ba is wide enough to take in part of the neighbours' states, so its weight in the filled states can be too high.", "These states are calculated without spin–orbit coupling, which would split Ba 5p, Pb 6p, Sn 5p and Te 5p, and could mix or swap the make-up of the band edges.", "The remaining notes are on the crystal's structure and ground state.", "The ground state's two gaps alone don't show whether spin–orbit coupling has inverted the bands.", "Without spin–orbit coupling, the gap in r²SCAN+rVV10 of a compound of Pb, Bi or Po can be far wider than the real one, as it is in PbTe and Bi₂Te₃.", "With spin–orbit coupling a gap in r²SCAN+rVV10 is usually too narrow, unless the bands are inverted, so it needn't be nearer the real one than the gap without."], "structure": {"cell": {"a": 20.043, "b": 4.592, "c": 9.252, "beta": 103.04}, "sites": [["Ba", "2a", 0, 0, 0], ["Pb", "4i", 0.3323, 0, 0.6677], ["Sn", "2c", 0, 0, 0.5], ["Sn", "4i", 0.3331, 0, 0.1733], ["Te", "4i", 0.1653, 0, 0.59], ["Te", "4i", 0.1745, 0, 0.086], ["Te", "4i", 0.5008, 0, 0.2683]], "relaxed_in": "r²SCAN+rVV10", "starting_structure": "a calculated one from the Alexandria database"}, "values": {"filled_shells": {"Ba 5p": {"electrons_per_atom": 6.0, "centre_eV": -13.41, "lower_mark_eV": -13.6, "upper_mark_eV": -12.4}, "Pb 6s": {"electrons_per_atom": 1.9, "centre_eV": -7.84, "lower_mark_eV": -10.0, "upper_mark_eV": -2.8}, "Pb 6p": {"electrons_per_atom": 1.8, "centre_eV": null, "lower_mark_eV": null, "upper_mark_eV": -1.1}, "Sn 5s": {"electrons_per_atom": 1.9, "centre_eV": -5.84, "lower_mark_eV": -8.8, "upper_mark_eV": -0.6}, "Sn 5p": {"electrons_per_atom": 1.9, "centre_eV": null, "lower_mark_eV": null, "upper_mark_eV": -1.6}, "Te 5s": {"electrons_per_atom": 1.8, "centre_eV": -10.88, "lower_mark_eV": -11.7, "upper_mark_eV": -8.1}, "Te 5p": {"electrons_per_atom": 4.5, "centre_eV": -2.23, "lower_mark_eV": -5.1, "upper_mark_eV": -0.7}}, "shares_within_0.3_eV_of_the_valence_band_top_percent": {"Te 5p": 64, "Sn 5s": 21, "Ba 5d": 5, "Pb 6s": 3, "Pb 6p": 3, "Sn 5p": 2, "Te 5s": 1, "the rest": 3}, "shares_within_0.3_eV_of_the_conduction_band_bottom_percent": {"Pb 6p": 38, "Sn 5p": 38, "Te 5s": 13, "Te 5p": 5, "the rest": 4}, "shares_of_the_highest_filled_state_percent": {"Te 5p": 62, "Sn 5s": 21, "Pb 6s": 8, "Ba 5d": 5, "Te 5s": 1, "the rest": 2}, "shares_of_the_lowest_empty_state_percent": {"Pb 6p": 41, "Sn 5p": 37, "Te 5s": 16, "Te 5p": 1, "the rest": 4}}, "ground_state": {"method": "r²SCAN+rVV10", "program": "our DFT code", "energy_above_hull_meV_per_atom": 37, "magnetic_order": "none"}, "notes_on_the_results": {"notes": ["Part of Pb 6p lies far down, among the s bands, which pull its lower mark down to −9.9 eV, and can pull its centre too, which comes out at −3.26 eV, so neither is given as a value.", "Part of Sn 5p lies far down, among the s bands, which pull its lower mark down to −10.1 eV, and can pull its centre too, which comes out at −3.55 eV, so neither is given as a value.", "The highest energy at which Ba 5p holds most of the states is −13.18 eV, and the next band begins 0.90 eV above that."]}, "run_times": {"this_property": ["Our DFT code, r²SCAN+rVV10 single point with density of states, 2 runs (12 atoms, 108 k-points, 1,014-point k-mesh for the density of states): 2.1 min each on 16 vCPUs (Intel Xeon).", "Of these, the runs added for the analysis of the shells (methods run: r²SCAN+rVV10) used 34 vCPU-minutes.", "Of these, the runs added for the analysis of the band edges (methods run: r²SCAN+rVV10) used 34 vCPU-minutes.", "A calculation may also rest on runs that weren't added for it."]}}